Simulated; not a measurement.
{"material": "amorphous Si₃₈Al₃₇Ca₂₅ oxide", "family": "silicate glasses and oxynitrides", "design": {"base": "Al", "second": "Si", "second_percent": 38, "third": "Ca", "third_percent": 25, "fourth": null, "fourth_percent": 0, "nitrogen": 0}, "nominal_atomic_percent": {"Al": 14.42, "Ca": 9.75, "O": 61.01, "Si": 14.81}, "method": "One cell of this glass, which learned potentials quenched from the melt and DFT then relaxed. One cell's values scatter about the glass's. Springs kept the hot anions from pairing. So fast a quench leaves more disorder than a real glass has, and the composition may really crystallise or unmix. VASP then calculated the cells in r²SCAN+rVV10 at one k-point, without spin. A learned potential proposes how the ions follow a strain or a field, and directions in which it slides are pinned. That can leave one cell's modulus a fifth too high. The moduli are Voigt's averages, an upper bound. Neighbours are counted within 1.32 times the cation's usual distance to its three nearest anions, and their means are over the cations. The mean bond length averages each kind of bond's median. The formation energy is from the elements' crystals and molecules, with no correction. The electrons' responses are plain r²SCAN's. The spectrum is of independent electrons on a finer mesh, with the empty bands raised by HSE06's shift. Tauc's line is fitted where α is 30,000 to 200,000 per cm, and no gap is given where it ends well below the cells' lowest transitions. The index is at 633 nm, from ε∞ in a finite field, with that spectrum's dispersion.", "check_against_measurements": {"summary": "Against measurements on dense films and bulk glasses of oxides and oxynitrides, this method's mean error, and its root-mean-square error in a change, were: density 1% low and 5% (45 cases); Young's modulus 18% low and 21% (29 cases); index 1% high and 3% (34 cases); dielectric constant κ 3% low and 37% (76 cases); Tauc gap 13% low and 23% (31 cases, and 1 with no value). Over amorphous materials of all sorts, they were 1% high and 2% for 50 bond lengths, and 1% high and 13% for 53 coordination numbers. No formation energy or thermal conductivity was compared.", "properties": {"density": {"bar": "met", "least_change_taken_as_resolved": "12%"}, "Young's modulus": {"bar": "missed, with an error in a change of 21% (23% among films), against a bar of 11% and 64% for predicting no change", "least_change_taken_as_resolved": "26%"}, "refractive index": {"bar": "missed, with an error in a change of 4.1% among films, against a bar of 3.5% and 19% for predicting no change", "least_change_taken_as_resolved": "7%"}, "dielectric constant κ": {"bar": "missed, with an error in a change of 37% (45% among films), against a bar of 15% and 90% for predicting no change", "least_change_taken_as_resolved": "45%"}, "Tauc gap": {"bar": "missed, with an error in a change of 23%, against a bar of 9% and 39% for predicting no change", "least_change_taken_as_resolved": "26%"}, "mean bond length": {"bar": "missed, with an error in a change of 2.7% among films, against a bar of 2% and 22% for predicting no change", "least_change_taken_as_resolved": "4%"}, "mean coordination number": {"bar": "missed, with an error in a change of 13% (15% among films), against a bar of 10% and 69% for predicting no change", "least_change_taken_as_resolved": "17%"}}}, "atoms_in_the_cell": {"Al": 14, "Ca": 10, "O": 61, "Si": 15}, "density_g_per_cm3": 2.674, "youngs_modulus_gpa": 85.837, "mean_coordination": 4.538, "mean_bond_length_angstrom": 1.922, "formation_energy_ev_per_atom": -3.182, "static_dielectric_constant": 6.29, "refractive_index": 1.59, "tauc_gap_ev": 6.186, "bulk_modulus_gpa": 70.355, "shear_modulus_gpa": 33.099, "electronic_dielectric_constant": 2.492, "hse06_gap_between_levels_at_gamma_ev": 5.182, "failures": [], "structure_from_the_learned_potential": {"cubic_cell_side_angstrom": 11.08, "positions_angstrom": {"Al": [[4.521, 3.93, 2.315], [10.139, 9.22, 6.611], [8.766, 9.436, 9.512], [3.633, 6.597, 2.91], [4.879, 8.376, 0.981], [0.598, 5.319, 9.552], [0.815, 0.743, 0.586], [6.877, 2.743, 0.706], [2.179, 1.931, 3.43], [3.299, 1.0, 8.096], [8.744, 0.521, 0.724], [1.411, 5.072, 4.499], [9.258, 2.675, 2.839], [3.637, 7.509, 9.051]], "Ca": [[6.296, 0.253, 9.343], [3.273, 4.542, 7.699], [3.971, 0.438, 0.544], [7.009, 5.659, 2.926], [1.175, 3.676, 1.286], [9.287, 1.639, 6.511], [1.425, 9.811, 8.567], [0.328, 7.767, 3.742], [9.845, 9.143, 1.805], [8.626, 3.936, 8.465]], "O": [[5.892, 1.584, 11.052], [0.807, 8.317, 1.338], [6.472, 9.767, 3.82], [4.586, 8.051, 3.136], [4.002, 2.415, 3.234], [7.079, 2.238, 7.599], [8.221, 1.969, 1.595], [6.637, 7.37, 4.642], [0.394, 8.045, 6.17], [6.163, 3.847, 1.825], [4.202, 0.315, 4.634], [3.097, 10.702, 6.957], [4.033, 0.282, 9.44], [8.456, 6.011, 5.516], [8.596, 3.982, 3.835], [1.597, 1.308, 8.292], [10.017, 3.78, 1.548], [5.159, 7.237, 8.008], [1.497, 5.523, 11.064], [3.757, 6.706, 1.098], [9.037, 7.592, 3.474], [1.369, 0.901, 4.524], [4.737, 9.014, 5.616], [1.675, 3.594, 3.609], [1.861, 5.6, 6.172], [8.654, 8.647, 5.948], [4.297, 2.396, 7.395], [6.094, 0.968, 2.856], [4.985, 8.255, 10.198], [7.145, 9.077, 8.806], [5.617, 0.227, 6.804], [3.315, 9.299, 1.11], [2.268, 8.188, 10.052], [2.578, 7.688, 7.605], [6.512, 7.423, 1.216], [8.435, 11.033, 10.188], [1.344, 3.875, 8.784], [8.523, 5.879, 0.942], [10.779, 5.384, 4.494], [10.377, 0.298, 1.168], [5.851, 2.312, 5.194], [10.102, 4.868, 10.133], [1.956, 1.442, 1.754], [8.072, 10.476, 1.902], [7.978, 3.673, 10.718], [0.388, 6.411, 8.252], [10.107, 9.428, 8.361], [10.936, 9.943, 3.613], [2.055, 6.385, 3.528], [5.63, 10.007, 1.247], [0.708, 2.166, 10.63], [3.449, 4.171, 0.915], [1.463, 10.443, 10.83], [9.934, 1.481, 3.999], [10.495, 10.868, 5.98], [10.2, 2.294, 8.475], [4.624, 5.268, 3.401], [3.626, 5.744, 9.645], [9.502, 3.815, 6.343], [8.787, 8.307, 10.93], [7.131, 6.649, 9.806]], "Si": [[6.581, 10.539, 2.404], [9.392, 4.756, 5.065], [1.277, 6.935, 7.015], [5.118, 1.488, 4.003], [9.193, 4.503, 0.335], [3.124, 5.568, 0.102], [5.76, 1.889, 6.78], [10.98, 0.221, 4.431], [0.622, 2.391, 9.011], [7.728, 7.114, 0.19], [5.573, 8.534, 4.315], [4.368, 10.522, 6.018], [1.918, 8.955, 0.386], [8.288, 7.517, 4.891], [6.174, 7.806, 9.1]]}}, "structure_relaxed_by_dft": {"cubic_cell_side_angstrom": 11.055, "positions_angstrom": {"Al": [[4.53, 3.912, 2.296], [10.124, 9.201, 6.582], [8.749, 9.412, 9.475], [3.636, 6.577, 2.908], [4.862, 8.36, 0.982], [0.598, 5.344, 9.547], [0.82, 0.744, 0.584], [6.861, 2.739, 0.674], [2.197, 1.907, 3.435], [3.27, 1.009, 8.08], [8.731, 0.515, 0.698], [1.418, 5.05, 4.5], [9.225, 2.66, 2.816], [3.627, 7.499, 9.029]], "Ca": [[6.261, 0.241, 9.32], [3.271, 4.535, 7.698], [3.954, 0.435, 0.54], [7.002, 5.649, 2.917], [1.174, 3.672, 1.317], [9.26, 1.612, 6.564], [1.434, 9.799, 8.548], [0.334, 7.73, 3.714], [9.814, 9.116, 1.808], [8.589, 3.98, 8.422]], "O": [[5.862, 1.578, 11.019], [0.788, 8.276, 1.339], [6.475, 9.729, 3.817], [4.574, 8.035, 3.134], [4.014, 2.404, 3.201], [7.06, 2.247, 7.602], [8.201, 1.961, 1.558], [6.615, 7.331, 4.653], [0.395, 8.03, 6.132], [6.17, 3.84, 1.804], [4.202, 0.32, 4.613], [3.07, 10.698, 6.929], [3.999, 0.26, 9.412], [8.454, 5.983, 5.523], [8.566, 3.972, 3.808], [1.575, 1.326, 8.278], [9.993, 3.768, 1.532], [5.143, 7.204, 7.98], [1.487, 5.519, 0.013], [3.759, 6.698, 1.1], [8.997, 7.549, 3.457], [1.38, 0.871, 4.518], [4.722, 8.995, 5.615], [1.704, 3.568, 3.636], [1.871, 5.6, 6.161], [8.635, 8.625, 5.936], [4.274, 2.397, 7.387], [6.136, 0.976, 2.878], [4.973, 8.249, 10.167], [7.133, 9.051, 8.766], [5.602, 0.236, 6.79], [3.296, 9.273, 1.117], [2.256, 8.153, 10.034], [2.577, 7.714, 7.582], [6.492, 7.422, 1.22], [8.408, 11.01, 10.14], [1.335, 3.896, 8.777], [8.492, 5.865, 0.949], [10.761, 5.348, 4.476], [10.357, 0.285, 1.151], [5.835, 2.33, 5.193], [10.068, 4.901, 10.1], [1.956, 1.432, 1.76], [8.056, 10.443, 1.871], [7.955, 3.674, 10.67], [0.4, 6.424, 8.235], [10.095, 9.403, 8.335], [10.891, 9.9, 3.619], [2.056, 6.351, 3.513], [5.6, 9.996, 1.259], [0.724, 2.181, 10.625], [3.446, 4.158, 0.914], [1.453, 10.411, 10.802], [9.923, 1.477, 3.96], [10.462, 10.852, 5.969], [10.156, 2.323, 8.495], [4.632, 5.25, 3.382], [3.609, 5.736, 9.625], [9.48, 3.769, 6.316], [8.769, 8.286, 10.891], [7.1, 6.622, 9.788]], "Si": [[6.576, 10.514, 2.405], [9.373, 4.721, 5.044], [1.286, 6.94, 6.992], [5.125, 1.495, 3.991], [9.169, 4.499, 0.323], [3.116, 5.56, 0.11], [5.742, 1.901, 6.778], [10.952, 0.218, 4.418], [0.612, 2.415, 9.01], [7.704, 7.102, 0.192], [5.562, 8.506, 4.318], [4.349, 10.504, 6.003], [1.902, 8.923, 0.39], [8.267, 7.484, 4.89], [6.158, 7.786, 9.065]]}}, "run_times": ["melt and quench on the learned potential PET-MAD-S 1.6, 6 runs (97 to 105 atoms): 4,331 to 4,930 s each on 4 vCPUs (AMD EPYC).", "r²SCAN+rVV10 relaxation in VASP, 6 runs (97 to 105 atoms): 235 to 1,511 s each on 16 vCPUs (AMD EPYC, Intel Xeon).", "r²SCAN response to a field in VASP, 4 runs (100 to 105 atoms): 984 to 1,825 s each on 16 vCPUs (AMD EPYC, Intel Xeon).", "r²SCAN+rVV10 force constants in VASP, 4 runs (100 to 105 atoms): 489 to 940 s each on 16 vCPUs (AMD EPYC, Intel Xeon).", "r²SCAN+rVV10 elastic constants in VASP, 6 runs (97 to 105 atoms): 611 to 1,204 s each on 16 vCPUs (AMD EPYC, Intel Xeon).", "HSE06 levels in VASP, 4 runs (100 to 105 atoms): 128 to 273 s each on 16 vCPUs (AMD EPYC, Intel Xeon).", "r²SCAN optical spectrum in VASP, 4 runs (100 to 105 atoms): 610 to 697 s each on 16 vCPUs (AMD EPYC, Intel Xeon).", "r²SCAN response to a field in VASP (again, by damped steps, as the Born charges had missed their sum rule) (105 atoms): 2,657 s on 16 vCPUs (AMD EPYC)."]}